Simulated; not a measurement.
{"formula": "V3Al", "space_group": "P4/mmm", "property": "optical response and colour of a metal", "method": {"name": "r²SCAN", "program": "dft", "known_error": "In our tests on 21 metals, its reflectance near 633 nm missed the measured one by 4 percentage points in the median, but by 19 to 28 in copper, TiN and AuAl₂, and in an earlier test by 38 in VN."}, "notes": ["The spectrum is that of independent particles, without local fields or spin–orbit coupling. The free electrons' damping isn't calculated, but taken as 0.1 eV. The transitions between bands are smeared by 0.1 eV, and their lifetimes, which would smooth peaks and dips, are left out.", "A reflectance is a flat surface's at normal incidence, and the colour is that of its mirror reflection in daylight. They and ε are means over polarisations. The film is free-standing and has that mean ε, and the sunlight is AM1.5G. The sphere is far smaller than the wavelength, and a value for a range is a mean over photon energy.", "These are the figures of the magnetic order that is given, and can change much with that order. The plasma energy and colour can be far off if the moments are false.", "The lowest plasmon is taken as the first energy at which ε₁ rises through zero with an ε₂ under 2, or under 5 if that zero is sharp. The strongest peak of energy loss can lie far higher. Over 8 eV ε₁ often grazes zero, so the plasmon can be many eV wide, and another zero could have counted. Its energy hasn't been tested against measurement.", "The remaining notes are on the crystal's structure and ground state.", "r²SCAN can give a metal moments that are too large, or that the real one lacks, and can choose the wrong order.", "r²SCAN's large moments on V made several metals' volumes over 5% too large in our tests."], "caution": "The crystal's structure or ground state is in some doubt; see the notes after the results.", "structure": {"cell": {"a": 4.235, "c": 3.167}, "sites": [["V", "1a", 0, 0, 0], ["V", "2e", 0, 0.5, 0.5], ["Al", "1c", 0.5, 0.5, 0]], "relaxed_in": "r²SCAN", "starting_structure": "a calculated one from the Alexandria database"}, "values": {"unscreened_plasma_energy_of_free_electrons_eV": 2.51, "least_unscreened_plasma_energy_over_polarisations_eV": 2.27, "polarisation_of_plasmon_and_onset": "along c", "lowest_plasmon_eV": 18.42, "interband_onset_eV": null, "reflectance_percent": {"450 nm": 54, "550 nm": 55, "633 nm": 56, "650 nm": 57}, "permittivity_at_633_nm": {"ε1": 5.2, "ε2": 27}, "interband_ε2": {"0.5 eV": 35, "0.75 eV": 37, "1 eV": 34, "1.25 eV": 31, "1.5 eV": 30, "2 eV": 26, "3 eV": 19, "5 eV": 8.2}, "colour_CIELAB": {"L*": 79, "a*": 1, "b*": 1, "C*": 1}, "sunlight_absorbed_by_an_opaque_piece_percent": 44, "daylight_through_a_10_nm_film_percent": 17, "width_of_hyperbolic_range_eV": 0.0, "absorption_of_a_small_sphere_in_water_um2_per_um3": {"400 to 700 nm": 11, "700 to 1350 nm": 3.5}, "mean_interband_ε2_from_800_to_2500_nm": 34}, "ground_state": {"method": "r²SCAN", "program": "dft", "energy_above_hull_meV_per_atom": 63, "magnetic_order": "antiferromagnetic"}, "notes_on_the_results": {"notes": ["The free electrons' plasma energy is 2.51 eV (2.3 across c and 2.9 along c). The plasmon is given for light polarised along c, where the crystal conducts best. That polarisation's ε₁ first rises through zero at 0.47 eV, but with an ε₂ of 41 that is too damped to count as a plasmon. The lowest zero that is sharp, or has little loss, is the plasmon at 18.42 eV.", "Up to 8 eV, the mean ε₂ of the transitions between bands has a local peak of 40 at 0.6 eV. For light polarised along c, the ε₂ of the transitions between bands is already over 1 at 0.3 eV, the lowest energy that is looked at, so no onset is given. A clear window, in which it stays under 1 just above the plasmon, is looked for only where the plasmon lies under 5 eV.", "At 633 nm, by axis, ε is 8.3 + 29i across c and −1.2 + 24i along c.", "The absorption of a small sphere of it in water has no strong, clear peak between 0.5 and 5 eV, but rises to 65 μm² per μm³ by 5 eV. The sphere's plasmon needs ε₁ near −3.5 and a small ε₂.", "From 1.74 eV to 2.45 eV, ε₁ is negative for one polarisation and positive for another, and that is the widest of several such stretches. But to count as hyperbolic it has to be larger in size than ε₂ in both, and no such range is 0.05 eV wide. Within that stretch it comes nearest at 2.16 eV, where ε is 7.4 + 27i across c and −1.7 + 21i along c.", "The remaining notes are on the crystal's structure and ground state.", "The crystal lies 63 meV per atom above another structure of this formula, one from our own calculations in space group Fm-3m."]}, "run_times": {"this_property": ["r²SCAN single point with independent-particle optics (8 atoms, 810 k-points, 405-point k-mesh for the optics, 110 bands, k·p interpolation between the k-points, spin-polarised): 2.2 min on 4 vCPUs (Intel Xeon)."]}}